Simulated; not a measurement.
{"formula": "Ba2CaYSe4", "space_group": "P2/m", "property": "orbital make-up of the electronic states", "method": {"name": "r²SCAN+rVV10, with Löwdin's projections of the states", "program": "our DFT code", "known_error": "In our tests on 61 crystals, our DFT code and VASP agreed within 0.05 eV on a centre and 1 point on a share nine times in ten, but another choice of orbitals often changes a share by 10 to 60% of itself, and typically moves a centre by 0.1 eV, or by 0.3 for an early metal's d and 0.7 for a metal's p."}, "notes": ["Our DFT code projects the states on free atoms' orbitals, made orthogonal by Löwdin's method, and our own script averages over energy, so counts and shares are approximate.", "A shell's centre is the mean energy of the middle 80% of its filled states, over all its element's atoms, and its marks are the means around their 10% and 90% points. Its count includes its share of the bonds, so a formally empty shell has one too.", "Energies are from the Fermi level, and states are counted down to −17 eV. A shell may have gaps between its marks, so its centre is a mean and needn't be a level. Weight in a distant band can pull a mark far out, and the centre too.", "Densities of states are of both spins, and are converged to about 5%, except beside narrow peaks and in dips. Those at the Fermi level are averaged over about 0.1 eV, so beside a steep edge they take in its tail.", "The rest of the states lies in shells that aren't named, such as most elements' outer s, or in no orbital, as between the atoms. Most metals' empty p shells aren't projected on, so their neighbours' counts and shares take in part of that weight.", "The empty d shells of Ba and Ca are projected on for the shares, and not for the counts.", "The d shells of Ba, Ca and Y are wide enough to take in part of the neighbours' states, so their weight in the filled states and at the Fermi level can be too high.", "These states are calculated without spin–orbit coupling, which would split Ba 5p and Se 4p."], "structure": {"cell": {"a": 7.485, "b": 4.316, "c": 7.713, "beta": 108.83}, "sites": [["Ba", "1a", 0, 0, 0], ["Ba", "1e", 0.5, 0.5, 0], ["Ca", "1f", 0, 0.5, 0.5], ["Y", "1g", 0.5, 0, 0.5], ["Se", "2m", 0.2446, 0, 0.7167], ["Se", "2n", 0.2661, 0.5, 0.2846]], "relaxed_in": "r²SCAN+rVV10", "starting_structure": "a calculated one from the Alexandria database"}, "values": {"filled_shells": {"Ba 5p": {"electrons_per_atom": 6.0, "centre_eV": -14.51, "lower_mark_eV": -15.3, "upper_mark_eV": -13.4}, "Y 4d": {"electrons_per_atom": 2.0, "centre_eV": null, "lower_mark_eV": null, "upper_mark_eV": -0.3}, "Se 4p": {"electrons_per_atom": 5.2, "centre_eV": -4.07, "lower_mark_eV": -5.1, "upper_mark_eV": -3.3}}, "states_at_the_fermi_level_per_eV_per_atom": 0.25, "mean_states_per_eV_per_atom_in_ranges_from_the_fermi_level": {"−1.5 to 0 eV": 0.083, "−0.3 to 0 eV": 0.22, "0 to 0.3 eV": 0.33, "0 to 1.5 eV": 0.51}, "shares_at_the_fermi_level_percent": {"Ba 5d": 47, "Y 4d": 33, "Ca 3d": 8, "Se 4p": 7, "the rest": 5}, "states_at_the_fermi_level_per_eV_per_atom_of_its_element": {"Ba 5d": 0.46, "Ca 3d": 0.16, "Y 4d": 0.65, "Se 4p": 0.033}}, "ground_state": {"method": "r²SCAN+rVV10", "program": "our DFT code", "energy_above_hull_meV_per_atom": 24, "magnetic_order": "none"}, "notes_on_the_results": {"notes": ["Part of Y 4d lies far down, among the s bands, which pull its lower mark down to −11.7 eV, and can pull its centre too, which comes out at −4.21 eV, so neither is given as a value.", "Within 1.5 eV of the Fermi level the density of states, per eV and atom and averaged over about 0.1 eV, is highest (0.78) at +1.45 eV. Unaveraged, it is under 0.002, as in a gap or a very light band, from about −2.74 to −0.84 eV."]}, "run_times": {"this_property": ["Our DFT code, r²SCAN+rVV10 single point with density of states, 2 runs (8 atoms, 200 k-points, 1,350-point k-mesh for the density of states): 33 to 35 s each on 16 vCPUs (AMD EPYC).", "Of these, the runs added for the analysis of the shells (methods run: r²SCAN+rVV10) used 8.8 vCPU-minutes.", "Of these, the runs added for the analysis of the Fermi level (methods run: r²SCAN+rVV10) used 9.3 vCPU-minutes.", "A calculation may also rest on runs that weren't added for it."]}}